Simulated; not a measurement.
{"title": "On CaF₂(111), Hacac hands one acac to one Ca atom, and leaves with one of the surface's halogen atoms", "sort": "barrier of a ligand exchange", "process": "A model of a step in thermal atomic layer etching. Materials and reagents are varied systematically, so this pair needn't be a known or workable etch.", "equation": "F* + Hacac → acac* + HF", "notation": "A star marks what is bound to the surface. Each gas is the one written molecule, though some would condense or form dimers, as those of Al and Ga do strongly. acac is acetylacetonate.", "surface": "CaF₂(111). The reacting atom is one of the top Ca atoms, chosen for its low coordination. It starts with 7 F as neighbours, of which no F is terminal. Only paths that hand the ligand to that atom were searched.", "series": [{"series": "On fluorides and fluorinated surfaces, Hacac hands one acac to a metal atom, and leaves with one of the surface's halogen atoms", "what_changes": "the surface", "here": "CaF₂(111)"}, {"series": "On the (111) face of a fluorite difluoride, Hacac hands one acac to a metal atom, and leaves with one of the surface's halogen atoms", "what_changes": "the compound", "here": "CaF₂"}, {"series": "On CaF₂(111), a reagent hands one acac to one Ca atom, and leaves with one of the surface's halogen atoms", "what_changes": "the reagent", "here": "Hacac"}, {"series": "On CaF₂(111), HL hands one L to one Ca atom, and leaves with one of the surface's halogen atoms", "what_changes": "the ligand L", "here": "acac"}], "method": {"slab": "The slab was cut from the crystal, at r²SCAN+rVV10's lattice, as a stoichiometric and nonpolar one whose ending the learned potential PET-MAD chose. Both its sides were relaxed in r²SCAN+rVV10 before its lowest atoms were held. For this record DFT relaxed all but the 24 held atoms of the slab's 108 (Ca₃₆F₇₂), in a periodic cell of 13.27 by 13.27 Å at 60° (1.52 nm²) that is 27.5 Å high.", "dft": "Plane-wave PAW DFT, with a cutoff of 570 eV (around which the plane waves fade out), the Γ point alone, Gaussian smearing of 0.02 eV and a dipole correction. Each gas is one molecule in a box, at the same cutoff. Structures were converged on r²SCAN+rVV10's own forces, to 0.03 eV/Å unless a doubt says otherwise, by our optimiser, in which a learned potential only chooses the next point. Each energy is then a single point with a search for lower electronic states, magnetic ones included. The values in HSE06-D3(BJ), rev-vdW-DF2, RPBE and ωB97M-V are such single points on r²SCAN+rVV10's structures, and not those methods' own minima or saddles. RPBE has no dispersion term, so can put a state that dispersion binds, as it does a large adsorbed molecule, far too high.", "search": "Paths were searched with the potential PET-MAD (PET-MAD-S 1.6, learned from r²SCAN without spin), with D3(BJ) added. From 32 choices of reacting atoms it relaxed 273 poses with the bonds half made, tried to climb from 55 of them to saddles, and drove the bonds from 20 other starts, and found 19 paths, repeats included. The choices were of these sorts: H goes to a bridging F of the same Ca atom; H goes to a bridging F that isn't bonded to that Ca atom. 4 of the lowest paths were then tried in DFT. The record gives one that runs downhill from the gas if there is one, and otherwise the lowest, preferring those without side reactions. Each saddle has a negative curvature in DFT, and was followed down on both sides. A lower path, or another reaction altogether, may exist. Any barrier between the gas and the path's start wasn't searched for in DFT. Where a path's products lie above its saddle, it was ranked mostly by their energy in the potential. The potential also searched for deeper bound states, from about 30 starts in which the ligand had already passed. In r²SCAN+rVV10, none had a rise to the products over 0.1 eV above the path's largest.", "zero_point_terms": "They are harmonic, from the vibrations of 20 atoms at and around the reacting bonds, with all the others held.", "warnings": "The optimiser's points go through the program's interface for dynamics, which can warn of a trajectory's energy whenever the search jumps to an unrelated structure. A real change of electronic state at a given structure shows against its single point, and is then listed as a doubt."}, "known_errors": ["This sort missed our check against the temperatures at which chlorosilanes begin to exchange Cl for F on fluoride powders, which tests only an order. Over 14 cases, the path's highest point over the free reagent in r²SCAN+rVV10 put 16 of 22 like pairs (73%) in the measured order, where the mark was 75% and chance gives 50%. No other reagent or sort of surface was tested. Si(CH₃)₄, which doesn't react, lay above SiCl₄ on 5 of the 5 fluorides that have both values, where the mark was 5 of 6. No single step's measured barrier was found.", "A search with twice the effort and another seed led DFT to a highest saddle or a product over 0.1 eV lower in 8 of 28 repeated cases (by up to 1.19 eV), and to another sort of outcome in 3. On bare oxides alone, it found a lower one in 4 of 7. A finer k-mesh changed 14 cases' energies by 0.003 eV on average (0.4% of their mean size), and by at most 0.01.", "Molecules and crystals passed our check of the changes between like cases, against measured or tabulated enthalpies, which include the vibrations that these energies lack. r²SCAN+rVV10's mean errors, with their shares of the enthalpies' mean size, were 0.17 eV (5%) for 19 sublimations of halides, 0.10 eV (9%) for 13 gaseous dimers and adducts, 0.31 eV (33%) for 9 gas reactions that each exchange two to four F for Cl (half of it from InF₃ alone) and 0.33 eV (35%) for 4 reactions that form gaseous acetylacetonates. In the first two groups its values mostly lie above the enthalpies. On r²SCAN+rVV10's structures the four shares were 4, 8, 50 and 52% in HSE06-D3(BJ); 11, 10, 39 and 46% in rev-vdW-DF2; 43, 42, 41 and 53% in RPBE; 4, 5, 35 and 24% in ωB97M-V.", "Energies are electronic ones, extrapolated to no smearing, with no zero-point, thermal or entropy terms and no spin–orbit coupling. They hold for this slab and coverage, and the slab's size wasn't varied for this case."], "doubts": ["Some of these results are doubtful; see the notes after them."], "reacting_bonds": {"site_and_mechanism": "H goes to a bridging F that isn't bonded to that Ca atom", "bonds_to_form": ["O116–Ca16", "H109–F89"], "bonds_to_break": ["H109–O116"], "bonds_free_to_break_or_stay": ["F89–Ca22", "F89–Ca23", "F89–Ca24"]}, "outcome": "One saddle was found on the path. The step's largest rise is from the path's start to the products apart.", "values": [{"quantity": "barrier", "definition": "The energy of the saddle less that of the path's start.", "eV": {"r²SCAN+rVV10": 0.74, "HSE06-D3(BJ)": 0.75, "rev-vdW-DF2": 0.73, "RPBE": 0.8, "ωB97M-V": 0.84}, "agreement": "The slab's 4 methods with dispersion span 0.11 eV, or 15% of r²SCAN+rVV10's value.", "zero_point_term_to_add_eV": {"r²SCAN+rVV10": -0.08}}, {"quantity": "saddle's energy from the gas", "definition": "The energy of the saddle less that of the reactants apart. It's negative where the saddle lies below the gas's level.", "eV": {"r²SCAN+rVV10": -0.16, "HSE06-D3(BJ)": -0.15, "rev-vdW-DF2": 0.04, "RPBE": 0.96, "ωB97M-V": -0.06}, "agreement": "The slab's 4 methods with dispersion disagree on the sign, and span 0.20 eV, or 125% of r²SCAN+rVV10's value. RPBE, without dispersion, has the opposite sign to r²SCAN+rVV10.", "zero_point_term_to_add_eV": {"r²SCAN+rVV10": -0.03}}, {"quantity": "reverse barrier", "definition": "The energy of the saddle less that of the path's end.", "eV": {"r²SCAN+rVV10": 0.13, "HSE06-D3(BJ)": 0.11, "rev-vdW-DF2": 0.1, "RPBE": -0.01, "ωB97M-V": 0.12}, "agreement": "The slab's 4 methods with dispersion span 0.03 eV, or 23% of r²SCAN+rVV10's value.", "zero_point_term_to_add_eV": {"r²SCAN+rVV10": -0.03}}, {"quantity": "largest rise", "definition": "Each method's own largest rise from one state to a later one, between the reactants and the products, among the states that it calculated. In r²SCAN+rVV10 it's from the path's start to the products apart.", "eV": {"r²SCAN+rVV10": 1.44, "HSE06-D3(BJ)": 1.33, "rev-vdW-DF2": 1.35, "RPBE": 1.27, "ωB97M-V": 1.36}, "agreement": "The slab's 4 methods with dispersion span 0.11 eV, or 8% of r²SCAN+rVV10's value.", "zero_point_term_to_add_eV": {"r²SCAN+rVV10": -0.12}}, {"quantity": "adsorption energy", "definition": "The energy of the path's start less that of the reactants apart. It's negative where the gas binds, before it reacts. Only places near the reacting sites were searched.", "eV": {"r²SCAN+rVV10": -0.9, "HSE06-D3(BJ)": -0.9, "rev-vdW-DF2": -0.7, "RPBE": 0.17, "ωB97M-V": -0.9}, "agreement": "The slab's 4 methods with dispersion agree on the sign, and span 0.20 eV, or 22% of r²SCAN+rVV10's value. RPBE, without dispersion, has the opposite sign to r²SCAN+rVV10.", "zero_point_term_to_add_eV": {"r²SCAN+rVV10": 0.05}}, {"quantity": "reaction energy", "definition": "The energy of the products apart less that of the reactants apart. It's negative where the step releases energy. The surface after was relaxed from this path's end, and may not be in its lowest form.", "eV": {"r²SCAN+rVV10": 0.54, "HSE06-D3(BJ)": 0.43, "rev-vdW-DF2": 0.65, "RPBE": 1.27, "ωB97M-V": 0.46}, "agreement": "The slab's 4 methods with dispersion agree on the sign, and span 0.22 eV, or 41% of r²SCAN+rVV10's value. RPBE, without dispersion, has the same sign as r²SCAN+rVV10.", "zero_point_term_to_add_eV": {"r²SCAN+rVV10": -0.07}}, {"quantity": "reaction energy before anything leaves", "definition": "The energy of the path's end less that of the reactants apart.", "eV": {"r²SCAN+rVV10": -0.28, "HSE06-D3(BJ)": -0.25, "rev-vdW-DF2": -0.06, "RPBE": 0.97, "ωB97M-V": -0.18}, "agreement": "The slab's 4 methods with dispersion agree on the sign, and span 0.22 eV, or 79% of r²SCAN+rVV10's value. RPBE, without dispersion, has the opposite sign to r²SCAN+rVV10.", "zero_point_term_to_add_eV": {"r²SCAN+rVV10": 0.0}}, {"quantity": "desorption energy of what leaves", "definition": "The energy of the products apart less that of the path's end. It includes the surface's relaxation afterwards, and no barrier to it was searched for.", "eV": {"r²SCAN+rVV10": 0.82, "HSE06-D3(BJ)": 0.68, "rev-vdW-DF2": 0.71, "RPBE": 0.3, "ωB97M-V": 0.64}, "agreement": "The slab's 4 methods with dispersion agree on the sign, and span 0.18 eV, or 22% of r²SCAN+rVV10's value. RPBE, without dispersion, has the same sign as r²SCAN+rVV10.", "zero_point_term_to_add_eV": {"r²SCAN+rVV10": -0.06}}], "rate_constants": {"about": "log₁₀ of rates in s⁻¹ over one saddle at one site, by harmonic transition-state theory. Each takes its method's energies, and r²SCAN+rVV10's quantum vibrations of the atoms that the zero-point terms cover, with those under 50 cm⁻¹ raised to that. The spread is that of the methods with dispersion. It isn't the whole error, since tunnelling, other paths, anharmonic motion and the other atoms' entropy are left out. None is given where a barrier is too low for the theory, or from a molecule that the method binds by under 3kT. They haven't been checked against measurements, and aren't rates of growth or etching.", "tables": [{"of": "From the gas over the saddle. It's for a free site and an ideal gas at 1 Torr, and holds while adsorbed molecules mostly desorb again. None is given where they would mostly fill the site. The products lie above this saddle, so the whole step can be far slower.", "rates": [{"celsius": 150, "log10_per_second": {"r²SCAN+rVV10": 1.3, "HSE06-D3(BJ)": 1.1, "rev-vdW-DF2": -1.0, "RPBE": -12.1, "ωB97M-V": 0.1}, "spread_in_decades": 2.3}, {"celsius": 250, "log10_per_second": {"r²SCAN+rVV10": 1.0, "HSE06-D3(BJ)": 0.8, "rev-vdW-DF2": -0.9, "RPBE": -9.8, "ωB97M-V": 0.0}, "spread_in_decades": 1.9}, {"celsius": 350, "log10_per_second": {"r²SCAN+rVV10": 0.8, "HSE06-D3(BJ)": 0.7, "rev-vdW-DF2": -0.8, "RPBE": -8.3, "ωB97M-V": -0.1}, "spread_in_decades": 1.6}]}, {"of": "From the path's start over the saddle. The molecule can desorb instead, so this doesn't rank gases by how readily they react. The products lie above this saddle, so the whole step can be far slower.", "rates": [{"celsius": 150, "log10_per_second": {"r²SCAN+rVV10": 4.5, "HSE06-D3(BJ)": 4.4, "rev-vdW-DF2": 4.6, "RPBE": null, "ωB97M-V": 3.4}, "spread_in_decades": 1.2}, {"celsius": 250, "log10_per_second": {"r²SCAN+rVV10": 6.0, "HSE06-D3(BJ)": 5.9, "rev-vdW-DF2": 6.1, "RPBE": null, "ωB97M-V": 5.1}, "spread_in_decades": 1.0}, {"celsius": 350, "log10_per_second": {"r²SCAN+rVV10": 7.1, "HSE06-D3(BJ)": 7.0, "rev-vdW-DF2": 7.1, "RPBE": null, "ωB97M-V": 6.3}, "spread_in_decades": 0.8}]}, {"of": "Backwards from the path's end over the saddle. The molecule can desorb instead, so this doesn't rank gases by how readily they react.", "rates": [{"celsius": 150, "log10_per_second": {"r²SCAN+rVV10": 11.2, "HSE06-D3(BJ)": 11.4, "rev-vdW-DF2": 11.6, "RPBE": null, "ωB97M-V": 11.3}, "spread_in_decades": 0.4}, {"celsius": 250, "log10_per_second": {"r²SCAN+rVV10": 11.5, "HSE06-D3(BJ)": 11.6, "rev-vdW-DF2": 11.7, "RPBE": null, "ωB97M-V": 11.5}, "spread_in_decades": 0.2}, {"celsius": 350, "log10_per_second": {"r²SCAN+rVV10": 11.6, "HSE06-D3(BJ)": 11.8, "rev-vdW-DF2": 11.9, "RPBE": null, "ωB97M-V": 11.7}, "spread_in_decades": 0.3}]}]}, "notes": ["The potential also found a route to the products apart with no saddle, whose top it puts at +0.2 eV, so the gas may be able to leave without crossing this one."], "states": {"about": "All of these are r²SCAN+rVV10's, unless a key names another method. An atom's number is its place in the cell, and a bonded neighbour is any atom within about 1.3 times the sum of the covalent radii, which at a saddle can be a mere contact. Energies count from the surface before the step, with any arriving gas far away. An imaginary wavenumber is from DFT's curvature along a direction that the optimiser's model gave, so its size is a lower limit. Stiff vibrations are the harmonic ones above 1300 cm⁻¹, of the atoms around the reacting bonds alone. A slab's gap and edges are those of the whole thin slab at its k-points, surface states and underside included, so they aren't the material's own. Where a molecule has no bound empty level, its LUMO is a state of its box. The dipole is the whole cell's, and is positive where its positive end is on top.", "in_order": [{"state": "the surface before the step", "is": "a minimum", "lengths_Å": {"F89–Ca22": 2.35, "F89–Ca23": 2.35, "F89–Ca24": 2.35}, "bonded_neighbours_Å": {"Ca16": "F64 2.33, F96 2.35, F65 2.35, F86 2.35, F84 2.35, F67 2.35, F87 2.35", "Ca22": "F66 2.33, F63 2.35, F74 2.35, F86 2.35, F91 2.35, F67 2.35, F89 2.35", "Ca23": "F50 2.33, F49 2.35, F74 2.35, F92 2.35, F79 2.35, F90 2.35, F89 2.35", "Ca24": "F38 2.33, F67 2.34, F89 2.35, F49 2.35, F45 2.35, F85 2.35, F87 2.35", "F89": "Ca24 2.35, Ca23 2.35, Ca22 2.35"}, "bader_charges_e": {"Ca16": 1.7, "Ca22": 1.7, "Ca23": 1.7, "Ca24": 1.7, "F89": -0.85}, "gap_eV": {"r²SCAN+rVV10": 7.54, "HSE06-D3(BJ)": 8.63}, "band_edges_from_the_vacuum_eV": {"r²SCAN+rVV10": {"highest_filled": -8.5, "lowest_empty": -0.96}, "HSE06-D3(BJ)": {"highest_filled": -9.56, "lowest_empty": -0.93}}, "dipole_e_Å": 0.03}, {"state": "the arriving gas", "is": "a molecule of C₅H₈O₂", "lengths_Å": {"H109–O116": 1.03}, "bonded_neighbours_Å": {"H109": "O116 1.03", "O116": "H109 1.03, C114 1.31"}, "bader_charges_e": {"H109": 0.64, "O116": -1.2}, "homo_lumo_gap_eV": {"r²SCAN+rVV10": 4.08, "HSE06-D3(BJ)": 4.96}}, {"state": "the path's start", "is": "a minimum", "energy_eV": -0.9, "lengths_Å": {"O116–Ca16": 5.14, "H109–F89": 2.04, "H109–O116": 1.01, "F89–Ca22": 2.34, "F89–Ca23": 2.37, "F89–Ca24": 2.26}, "bonded_neighbours_Å": {"Ca16": "F67 2.31, F64 2.34, F84 2.35, F65 2.35, F96 2.36, F86 2.36, F87 2.36", "Ca22": "F89 2.34, F86 2.35, F63 2.36, F74 2.36, F66 2.36, F67 2.38, F91 2.41, O116 2.71", "Ca23": "F92 2.36, F89 2.37, F79 2.37, F74 2.38, F49 2.38, F50 2.40, F90 2.43, O110 2.49", "Ca24": "F89 2.26, F38 2.31, F45 2.33, F87 2.35, F85 2.36, F49 2.37, F67 2.38", "F89": "Ca24 2.26, Ca22 2.34, Ca23 2.37", "H109": "O116 1.01", "O116": "H109 1.01, C114 1.32, Ca22 2.71"}, "bader_charges_e": {"Ca16": 1.7, "Ca22": 1.7, "Ca23": 1.7, "Ca24": 1.7, "F89": -0.84, "H109": 0.66, "O116": -1.22, "sum over the atoms from the gas": 0.02}, "gap_eV": {"r²SCAN+rVV10": 4.07, "HSE06-D3(BJ)": 4.96}, "dipole_e_Å": 0.57, "other_bonds_since_the_reactants": "Ca22–O116 and Ca23–O110 formed"}, {"state": "the saddle", "is": "a saddle", "energy_eV": -0.16, "lengths_Å": {"O116–Ca16": 3.29, "H109–F89": 1.17, "H109–O116": 1.16, "F89–Ca22": 3.77, "F89–Ca23": 3.33, "F89–Ca24": 2.2}, "angles_deg": {"H109–O116–Ca16": 113, "O116–H109–F89": 168, "Ca22–F89–H109": 50, "Ca23–F89–H109": 111, "Ca24–F89–H109": 104}, "imaginary_wavenumber_per_cm": 38, "bonded_neighbours_Å": {"Ca16": "F87 2.32, F64 2.32, F86 2.35, F96 2.36, F84 2.41, F65 2.41, F67 2.44", "Ca22": "F63 2.32, F91 2.33, F67 2.33, F86 2.33, F74 2.37, F66 2.38, O110 2.55", "Ca23": "F90 2.32, F92 2.33, F79 2.35, F49 2.35, F74 2.36, F50 2.39, O110 2.54", "Ca24": "F89 2.20, F45 2.28, F85 2.30, F87 2.31, F38 2.34, F49 2.35, F67 2.36", "F89": "H109 1.17, Ca24 2.20", "H109": "O116 1.16, F89 1.17", "O116": "H109 1.16, C114 1.30"}, "bader_charges_e": {"Ca16": 1.71, "Ca22": 1.69, "Ca23": 1.71, "Ca24": 1.68, "F89": -0.79, "H109": 0.69, "O116": -1.25}, "gap_eV": {"r²SCAN+rVV10": 3.76, "HSE06-D3(BJ)": 4.64}, "dipole_e_Å": 0.29, "other_bonds_since_the_reactants": "Ca22–O110 and Ca23–O110 formed"}, {"state": "the path's end", "is": "a minimum", "energy_eV": -0.28, "lengths_Å": {"O116–Ca16": 2.7, "H109–F89": 1.04, "H109–O116": 1.33, "F89–Ca22": 4.56, "F89–Ca23": 4.71, "F89–Ca24": 2.3}, "bonded_neighbours_Å": {"Ca16": "F87 2.28, F86 2.37, F96 2.37, F64 2.38, F67 2.42, F65 2.43, F84 2.46, O116 2.70", "Ca22": "F86 2.30, F67 2.32, F91 2.32, F63 2.32, F66 2.33, F74 2.36, O110 2.52, C111 3.10", "Ca23": "F79 2.31, F49 2.31, F50 2.32, F92 2.32, F90 2.34, F74 2.34, O110 2.54", "Ca24": "F89 2.30, F87 2.30, F45 2.32, F85 2.32, F49 2.35, F67 2.37, F38 2.40, O110 2.94", "F89": "H109 1.04, Ca24 2.30", "H109": "F89 1.04", "O116": "C114 1.28, Ca16 2.70"}, "bader_charges_e": {"Ca16": 1.71, "Ca22": 1.69, "Ca23": 1.69, "Ca24": 1.7, "F89": -0.78, "H109": 0.7, "O116": -1.25}, "gap_eV": {"r²SCAN+rVV10": 3.67, "HSE06-D3(BJ)": 4.51}, "dipole_e_Å": 0.26, "other_bonds_since_the_reactants": "Ca22–O110, Ca22–C111, Ca23–O110 and Ca24–O110 formed"}, {"state": "the surface after the step", "is": "a minimum", "lengths_Å": {"O116–Ca16": 2.57}, "bonded_neighbours_Å": {"Ca16": "F87 2.35, F96 2.38, F86 2.39, F67 2.40, F64 2.40, F65 2.44, F84 2.45, O116 2.57", "Ca22": "F86 2.31, F67 2.31, F91 2.33, F63 2.34, F66 2.36, F74 2.36, O110 2.75", "Ca23": "F79 2.30, F50 2.30, F92 2.33, F49 2.33, F74 2.34, F90 2.34, O110 2.41", "Ca24": "F87 2.29, F67 2.32, F85 2.35, F45 2.39, F49 2.39, F38 2.40, O110 2.67, O116 2.79", "O116": "C114 1.25, Ca16 2.57, Ca24 2.79"}, "bader_charges_e": {"Ca16": 1.71, "Ca22": 1.7, "Ca23": 1.68, "Ca24": 1.7, "O116": -1.26}, "gap_eV": {"r²SCAN+rVV10": 3.82, "HSE06-D3(BJ)": 4.67}, "band_edges_from_the_vacuum_eV": {"r²SCAN+rVV10": {"highest_filled": -5.73, "lowest_empty": -1.92}, "HSE06-D3(BJ)": {"highest_filled": -6.2, "lowest_empty": -1.53}}, "dipole_e_Å": 0.37, "other_bonds_since_the_reactants": "Ca22–O110, Ca23–O110, Ca24–O110 and Ca24–O116 formed"}, {"state": "the leaving gas", "is": "a molecule of HF", "lengths_Å": {"H109–F89": 0.92}, "stiff_vibrations_per_cm": [4093], "bonded_neighbours_Å": {"F89": "H109 0.92", "H109": "F89 0.92"}, "bader_charges_e": {"F89": -0.72, "H109": 0.72}, "homo_lumo_gap_eV": {"r²SCAN+rVV10": 9.74, "HSE06-D3(BJ)": 10.74}}]}, "structures": {"about": "Positions in Å of the reacting groups and the atoms that hold them, with the vacuum along +z. The minima and saddles are r²SCAN+rVV10's. The slab is periodic in its plane, so two bonded atoms may be printed a cell apart.", "the path's start": "Ca16 9.95 9.58 13.04; Ca22 9.95 5.76 13.10; Ca23 13.29 3.84 13.15; Ca24 13.28 7.69 13.02; F38 13.27 7.66 10.71; F45 14.38 9.60 12.24; F49 14.41 5.74 12.26; F50 13.26 3.83 10.75; F63 7.74 5.75 12.27; F64 9.94 9.59 10.70; F65 7.74 9.57 12.25; F66 9.95 5.74 10.74; F67 11.03 7.70 12.25; F74 11.05 3.83 12.33; F79 14.37 1.92 12.28; F84 11.05 11.49 12.26; F85 15.49 7.68 13.84; F86 8.82 7.68 13.87; F87 12.17 9.59 13.85; F89 12.19 5.85 13.74; F90 12.12 1.81 13.81; F91 8.79 3.79 13.84; F92 15.54 3.82 13.85; F96 8.84 11.49 13.86; H109 11.52 4.99 15.46; O110 12.72 3.91 15.57; C111 12.20 3.01 16.28; C112 13.00 1.81 16.67; C113 10.85 3.13 16.74; C114 10.09 4.23 16.43; C115 8.69 4.43 16.89; O116 10.56 5.22 15.69; H117 13.20 1.85 17.74; H118 13.94 1.79 16.13; H119 12.44 0.90 16.48; H120 10.43 2.36 17.36; H121 8.67 5.28 17.59; H122 8.30 3.55 17.39; H123 8.06 4.69 16.04", "the saddle": "Ca16 9.99 9.52 13.11; Ca22 9.84 5.72 13.13; Ca23 13.25 3.76 13.14; Ca24 13.41 7.83 13.05; F38 13.30 7.70 10.71; F45 14.45 9.68 12.22; F49 14.23 5.74 12.34; F50 13.28 3.81 10.75; F63 7.69 5.72 12.25; F64 10.00 9.51 10.78; F65 7.75 9.57 12.23; F66 9.92 5.76 10.74; F67 11.16 7.49 12.40; F74 11.07 3.89 12.25; F79 14.38 1.89 12.27; F84 11.05 11.50 12.25; F85 15.60 7.73 13.77; F86 8.72 7.66 13.77; F87 12.21 9.67 13.78; F89 13.07 6.61 14.85; F90 12.18 1.82 13.81; F91 8.76 3.78 13.84; F92 15.47 3.80 13.85; F96 8.86 11.44 13.86; H109 11.96 6.85 15.15; O110 11.45 4.57 14.74; C111 10.92 4.39 15.86; C112 10.97 3.01 16.48; C113 10.21 5.39 16.57; C114 10.17 6.74 16.26; C115 9.24 7.66 16.98; O116 10.92 7.31 15.37; H117 11.17 3.07 17.55; H118 11.70 2.39 15.98; H119 9.98 2.55 16.37; H120 9.62 5.06 17.42; H121 9.82 8.43 17.50; H122 8.60 7.14 17.69; H123 8.63 8.17 16.23", "the path's end": "Ca16 9.99 9.52 13.16; Ca22 9.85 5.73 13.05; Ca23 13.29 3.76 13.04; Ca24 13.36 7.78 13.12; F38 13.29 7.69 10.73; F45 14.45 9.63 12.24; F49 14.25 5.75 12.35; F50 13.28 3.81 10.73; F63 7.68 5.70 12.22; F64 9.98 9.53 10.78; F65 7.74 9.58 12.25; F66 9.93 5.74 10.72; F67 11.13 7.54 12.36; F74 11.08 3.88 12.28; F79 14.38 1.89 12.26; F84 11.03 11.54 12.24; F85 15.58 7.68 13.78; F86 8.71 7.60 13.74; F87 12.21 9.71 13.65; F89 13.14 7.83 15.41; F90 12.16 1.88 13.84; F91 8.83 3.81 13.85; F92 15.47 3.81 13.85; F96 8.85 11.47 13.88; H109 12.11 8.01 15.40; O110 11.99 5.50 14.36; C111 11.61 5.26 15.56; C112 12.22 4.07 16.23; C113 10.62 5.99 16.26; C114 10.18 7.31 16.07; C115 8.98 7.79 16.82; O116 10.79 8.18 15.36; H117 11.87 3.93 17.26; H118 13.30 4.21 16.25; H119 12.02 3.16 15.66; H120 10.19 5.47 17.11; H121 9.30 8.46 17.62; H122 8.40 6.97 17.24; H123 8.36 8.37 16.14"}, "notes_on_the_results": {"doubts": ["Another proposed path, which might be lower, came to nothing in DFT. It reacted in another way first."]}, "run_times": ["search for a molecule's low forms with the learned potential OrbMol-v2, 2 runs (2 to 15 atoms): 16 to 105 s each on 8 vCPUs (AMD EPYC).", "search for the step's paths with the learned potential PET-MAD and D3(BJ) (123 atoms): 8,380 s on 16 vCPUs (Intel Xeon).", "r²SCAN+rVV10 relaxation, with the learned potential PET-MAD choosing the steps, 11 runs (108 to 123 atoms): 29 to 229 s each on 16 vCPUs (AMD EPYC, Intel Xeon).", "r²SCAN+rVV10 single point, with a search for lower electronic states, 14 runs (108 to 123 atoms): 61 to 253 s each on 16 vCPUs (AMD EPYC, AMD EPYC 9755, Intel Xeon, Intel Xeon 6975P-C).", "r²SCAN+rVV10 relaxation of a molecule in the DFT code, with the learned potential PET-MAD choosing the steps, 3 runs (2 to 15 atoms): 15 to 29 s each on 8 vCPUs (AMD EPYC).", "r²SCAN+rVV10 single point of a molecule in the DFT code, with a search for lower electronic states, 5 runs (2 to 15 atoms): 14 to 48 s each on 8 vCPUs (AMD EPYC, AMD EPYC 9755).", "r²SCAN+rVV10 search for saddles and their ends in the DFT code, with the learned potential PET-MAD choosing the steps (123 atoms): 2,189 s on 16 vCPUs (AMD EPYC).", "rev-vdW-DF2 single point of a molecule in the DFT code, with a search for lower electronic states, 4 runs (2 to 15 atoms): 14 to 31 s each on 8 vCPUs (AMD EPYC).", "RPBE single point of a molecule in the DFT code, with a search for lower electronic states, 4 runs (2 to 15 atoms): 8 to 18 s each on 8 vCPUs (AMD EPYC).", "HSE06-D3(BJ) single point of a molecule in the DFT code, with a search for lower electronic states, 3 runs (2 to 15 atoms): 13 to 35 s each on 8 vCPUs (AMD EPYC).", "ωB97M-V single point of a molecule in the DFT code, with a search for lower electronic states, 3 runs (2 to 15 atoms): 36 to 111 s each on 8 vCPUs (AMD EPYC).", "rev-vdW-DF2 single point, with a search for lower electronic states, 2 runs (108 to 121 atoms): 33 to 52 s each on 16 vCPUs (AMD EPYC).", "RPBE single point, with a search for lower electronic states, 2 runs (108 to 121 atoms): 28 to 40 s each on 16 vCPUs (AMD EPYC).", "HSE06-D3(BJ) single point, with a search for lower electronic states (108 atoms): 13 s on one H100.", "ωB97M-V single point, with a search for lower electronic states, 2 runs (108 to 121 atoms): 35 to 46 s each on one H200.", "rev-vdW-DF2 single points on 4 structures in the DFT code, with a search for lower electronic states (123 atoms): 704 s on 16 vCPUs (Intel Xeon).", "RPBE single points on 4 structures in the DFT code, with a search for lower electronic states (123 atoms): 177 s on 16 vCPUs (AMD EPYC).", "HSE06-D3(BJ) single points on 4 structures in the DFT code, with a search for lower electronic states (123 atoms): 64 s on one H100.", "ωB97M-V single points on 4 structures in the DFT code, with a search for lower electronic states (123 atoms): 182 s on one H100.", "r²SCAN+rVV10 force constants by finite differences in the DFT code, 5 runs (108 to 123 atoms): 437 to 1,610 s each on 16 vCPUs (AMD EPYC, Intel Xeon, Intel Xeon 6975P-C).", "r²SCAN+rVV10 force constants by finite differences in the DFT code, 2 runs (2 to 15 atoms): 41 to 389 s each on 8 vCPUs (AMD EPYC).", "search for bound states with the learned potential PET-MAD and D3(BJ) (123 atoms): 517 s on 16 vCPUs (Intel Xeon).", "search for low forms with the learned potential PET-MAD and D3(BJ) (121 atoms): 2,136 s on 16 vCPUs (AMD EPYC).", "HSE06-D3(BJ) single point, with a search for lower electronic states (121 atoms): 19 s on one H200.", "r²SCAN+rVV10 relaxation of a molecule in the DFT code, with the learned potential OrbMol-v2 choosing the steps, 2 runs (2 to 15 atoms): 12 to 28 s each on 16 vCPUs (AMD EPYC).", "HSE06-D3(BJ) single point of a molecule in the DFT code, with a search for lower electronic states (15 atoms): 13 s on one H200.", "ωB97M-V single point of a molecule in the DFT code, with a search for lower electronic states (15 atoms): 21 s on one H200."]}